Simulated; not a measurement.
{"formula": "Sr3Y3ScTe8", "space_group": "R-3m", "property": "optical response and colour of a metal", "method": {"name": "r²SCAN+rVV10", "program": "dft", "known_error": "In our tests on 21 metals, its reflectance near 633 nm missed the measured one by 4 percentage points in the median, but by 19 to 28 in copper, TiN and AuAl₂, and in an earlier test by 38 in VN."}, "notes": ["The spectrum is that of independent particles, without local fields or spin–orbit coupling. The free electrons' damping isn't calculated, but taken as 0.1 eV. The transitions between bands are smeared by 0.1 eV, and their lifetimes, which would smooth peaks and dips, are left out.", "A reflectance is a flat surface's at normal incidence, and the colour is that of its mirror reflection in daylight. They and ε are means over polarisations. The film is free-standing and has that mean ε, and the sunlight is AM1.5G. The sphere is far smaller than the wavelength, and a value for a range is a mean over photon energy. The dip is the lowest clear local minimum from 390 to 750 nm, and its place is only rough.", "The lowest plasmon is taken as the first energy at which ε₁ rises through zero with an ε₂ under 2, or under 5 if that zero is sharp. The strongest peak of energy loss can lie far higher."], "values": {"unscreened_plasma_energy_of_free_electrons_eV": 2.76, "least_unscreened_plasma_energy_over_polarisations_eV": 2.46, "polarisation_of_plasmon_and_onset": "across c", "lowest_plasmon_eV": 1.15, "interband_onset_eV": null, "width_of_clear_window_above_plasmon_eV": 1.19, "reflectance_percent": {"450 nm": 29, "550 nm": 22, "633 nm": 18, "650 nm": 18}, "permittivity_at_633_nm": {"ε1": 6.0, "ε2": 1.2}, "dip_in_reflectance": {"wavelength_nm": 390, "reflectance_percent": 24}, "interband_ε2": {"0.5 eV": 3.8, "0.75 eV": 1.4, "1 eV": 0.54, "1.25 eV": 0.44, "1.5 eV": 0.74, "2 eV": 1.1, "3 eV": 4.4, "5 eV": 8.3}, "colour_CIELAB": {"L*": 54, "a*": -4, "b*": -11, "C*": 11}, "sunlight_absorbed_by_an_opaque_piece_percent": 73, "daylight_through_a_10_nm_film_percent": 78, "width_of_hyperbolic_range_eV": 0.05, "absorption_of_a_small_sphere_in_water_um2_per_um3": {"400 to 700 nm": 6.2, "700 to 1350 nm": 9.3}, "mean_interband_ε2_from_800_to_2500_nm": 1.0}, "structure": {"cell": {"a": 8.789, "c": 22.682}, "sites": [["Sr", "9d", 0.5, 0, 0.5], ["Y", "9e", 0.5, 0, 0], ["Sc", "3a", 0, 0, 0], ["Te", "6c", 0, 0, 0.2559], ["Te", "18h", 0.1639, 0.8361, 0.0752]], "relaxed_in": "r²SCAN+rVV10", "starting_structure": "a calculated one from the Alexandria database"}, "ground_state": {"method": "r²SCAN+rVV10", "program": "dft", "energy_above_hull_meV_per_atom": 42, "magnetic_order": "none"}, "notes_on_the_results": {"notes": ["The free electrons' plasma energy is 2.76 eV (2.9 across c and 2.5 along c). The plasmon is given for light polarised across c, where the crystal conducts best. With the transitions between bands, the lowest plasmon lies at 1.15 eV, where that polarisation's ε₁ rises through zero and ε₂, with the free electrons' part, is 0.71. By axis, the lowest plasmons are: 1.15 eV across c and 0.97 eV along c.", "Up to 8 eV, the mean ε₂ of the transitions between bands has local peaks of 6.2 at 2.8 eV, 8.6 at 4.3 eV and 9.0 at 5.6 eV. For light polarised across c, the ε₂ of the transitions between bands is already over 1 at 0.3 eV, the lowest energy that is looked at, so no onset is given. But it falls under 1 higher up. Counting only energies below 5 eV, it stays there longest from 0.89 eV, and that stretch ends at 2.34 eV. It stays under 1 from the plasmon up to 2.34 eV, which is a clear window of 1.19 eV.", "Between 0.5 and 5 eV, a small sphere of it in water absorbs with its most prominent peak at 0.97 eV, where its cross-section for each volume is 50 μm² per μm³ and ε is −3.4 + 1.5i for the polarisation that absorbs most. The sphere's plasmon needs ε₁ near −3.5 and a small ε₂.", "From 1.04 eV to 1.09 eV the crystal is hyperbolic: ε₁ is negative for one polarisation and positive for another, and in both larger in size than ε₂. The loss matters least at 1.06 eV, where ε is −1.5 + 0.97i across c and 1.5 + 1.0i along c. Its lower end is set by the positive ε₁, and just beyond it ε is 1.0 + 1.1i along c. Its upper end is set by the negative ε₁, and just beyond it ε is −0.79 + 0.83i across c.", "The remaining notes are on the crystal's structure and ground state.", "The ground state's Fermi level lies about 0.8 eV above a gap of about 1.1 eV, with 2 electrons between them for every 15 atoms."]}, "run_times": {"this_property": ["r²SCAN+rVV10 single point with independent-particle optics (15 atoms, 5×5×5 k-mesh, 272 bands, k·p interpolation between the k-points): 48 s on 16 vCPUs (Intel Xeon)."]}}